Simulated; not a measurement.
{"formula": "Cd2GeSiAs4", "space_group": "I-4", "property": "shifts of the vibrations at Γ with pressure", "method": {"name": "harmonic modes at Γ, from force constants by displacements in r²SCAN+rVV10, in cells with 2% less and more volume, with the shape and atoms relaxed", "program": "The DFT code, with our own scripts for the modes and their slopes", "known_error": "In our tests on 14 insulators without moments, half of 62 measured slopes, all under 10 cm⁻¹ per GPa, were met within 0.4, and nine in ten within 1.1."}, "notes": ["A Grüneisen parameter is −d ln ν/d ln V, and a slope is that times the frequency over the bulk modulus, both at zero pressure and 0 K.", "Under 50 cm⁻¹ neither a Grüneisen parameter nor a slope counts as a value, since a small error in the forces can change them much.", "In our tests, two codes' Grüneisen parameters differed by up to 0.15 for lines above 170 cm⁻¹, and mostly by up to 0.4 for those from 90 to 150, and none under 90 was compared. For a line near 90 cm⁻¹ that pressure softens fast, they were −5.9 and −4.4.", "Polar modes are taken at their transverse frequencies."], "caution": "The crystal's structure or ground state is in some doubt; see the notes after the results.", "structure": {"cell": {"a": 5.927, "c": 11.061}, "sites": [["Cd", "2a", 0, 0, 0], ["Cd", "2c", 0, 0.5, 0.25], ["Ge", "2b", 0, 0, 0.5], ["Si", "2d", 0, 0.5, 0.75], ["As", "8g", 0.2158, 0.2557, 0.6278]], "relaxed_in": "r²SCAN+rVV10", "starting_structure": "a calculated one from the Open Quantum Materials Database"}, "values": {"highest_mode_slope_cm-1_per_GPa": 7.5, "highest_mode_gruneisen_parameter": 1.33, "least_gruneisen_parameter_of_modes_from_50_cm-1": 0.0, "modes": [{"frequency_cm-1": 47, "symmetry": "E", "allowed_in": "Raman and infrared", "gruneisen_parameter": null, "slope_cm-1_per_GPa": null, "kinetic_energy_and_motion": "Cd 62%, As 34%"}, {"frequency_cm-1": 72, "symmetry": "B", "allowed_in": "Raman and infrared", "gruneisen_parameter": 0.0, "slope_cm-1_per_GPa": 0.0, "kinetic_energy_and_motion": "Cd 60%, As 21%, Ge 18%"}, {"frequency_cm-1": 78, "symmetry": "B", "allowed_in": "Raman and infrared", "gruneisen_parameter": 0.1, "slope_cm-1_per_GPa": 0.1, "kinetic_energy_and_motion": "Cd 61%, As 26%"}, {"frequency_cm-1": 103, "symmetry": "E", "allowed_in": "Raman and infrared", "gruneisen_parameter": 0.1, "slope_cm-1_per_GPa": 0.2, "kinetic_energy_and_motion": "As 44%, Cd 27%, Ge 22%"}, {"frequency_cm-1": 169, "symmetry": "E", "allowed_in": "Raman and infrared", "gruneisen_parameter": 1.4, "slope_cm-1_per_GPa": 3.4, "kinetic_energy_and_motion": "Cd 41%, As 41%"}, {"frequency_cm-1": 185, "symmetry": "A", "allowed_in": "Raman", "gruneisen_parameter": 1.11, "slope_cm-1_per_GPa": 3.1, "kinetic_energy_and_motion": "As 100%"}, {"frequency_cm-1": 193, "symmetry": "A", "allowed_in": "Raman", "gruneisen_parameter": 1.3, "slope_cm-1_per_GPa": 3.7, "kinetic_energy_and_motion": "As 100%"}, {"frequency_cm-1": 197, "symmetry": "E", "allowed_in": "Raman and infrared", "gruneisen_parameter": 1.58, "slope_cm-1_per_GPa": 4.6, "kinetic_energy_and_motion": "As 67%, Cd 32%"}, {"frequency_cm-1": 199, "symmetry": "B", "allowed_in": "Raman and infrared", "gruneisen_parameter": 1.08, "slope_cm-1_per_GPa": 3.2, "kinetic_energy_and_motion": "As 65%, Cd 24%"}, {"frequency_cm-1": 208, "symmetry": "B", "allowed_in": "Raman and infrared", "gruneisen_parameter": 0.96, "slope_cm-1_per_GPa": 3.0, "kinetic_energy_and_motion": "As 72%, Cd 19%"}, {"frequency_cm-1": 216, "symmetry": "A", "allowed_in": "Raman", "gruneisen_parameter": 1.43, "slope_cm-1_per_GPa": 4.6, "kinetic_energy_and_motion": "As 100%"}, {"frequency_cm-1": 260, "symmetry": "E", "allowed_in": "Raman and infrared", "gruneisen_parameter": 1.49, "slope_cm-1_per_GPa": 5.8, "kinetic_energy_and_motion": "Ge 52%, As 47%; stretches Ge–As"}, {"frequency_cm-1": 261, "symmetry": "B", "allowed_in": "Raman and infrared", "gruneisen_parameter": 1.51, "slope_cm-1_per_GPa": 5.9, "kinetic_energy_and_motion": "Ge 50%, As 49%; stretches Ge–As"}, {"frequency_cm-1": 375, "symmetry": "B", "allowed_in": "Raman and infrared", "gruneisen_parameter": 1.32, "slope_cm-1_per_GPa": 7.4, "kinetic_energy_and_motion": "Si 81%, As 19%; stretches Si–As"}, {"frequency_cm-1": 381, "symmetry": "E", "allowed_in": "Raman and infrared", "gruneisen_parameter": 1.33, "slope_cm-1_per_GPa": 7.5, "kinetic_energy_and_motion": "Si 80%, As 19%; stretches Si–As"}], "bulk_modulus_GPa": 67, "percent_change_of_axes_for_1_percent_of_volume": {"a": 0.3, "c": 0.39}}, "ground_state": {"method": "r²SCAN+rVV10", "program": "dft", "energy_above_hull_meV_per_atom": 0, "magnetic_order": "none"}, "notes_on_the_results": {"notes": ["A separate calculation of its harmonic spectrum, by frozen waves, found no imaginary mode at its own wavevectors.", "The remaining notes are on the crystal's structure and ground state.", "At its size, the gap in r²SCAN+rVV10 is typically 20 to 40% too narrow, by our tests, and can be under half the real one."]}, "run_times": {"this_property": ["r²SCAN+rVV10 relaxation in a fixed cell, 5 runs (8 atoms, 200 k-points): from 7 s (1 step) to 34 s (3 steps) on 16 vCPUs (AMD EPYC), summing to 74 s.", "r²SCAN+rVV10 finite-difference Γ-point phonons with their ground state, 4 runs (8 atoms): from 1.8 min (200 k-points) to 5.2 min (800 k-points) on 16 vCPUs (AMD EPYC), summing to 17 min.", "Together these used 4.9 vCPU-hours."]}}